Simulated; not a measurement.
{"formula": "CuTiF6", "space_group": "I4/mmm", "property": "Bader charges", "method": {"name": "r²SCAN+U (U = 3 eV on Cu and 1.4 eV on Ti), with Bader's analysis of the density", "program": "our DFT code", "known_error": "In our tests on over 100 crystals, our DFT code's and VASP's mean charges of an element differed by 0.01 e in the median, and by about 0.3 e at most, in perchlorates, where our DFT code's match a calculation with all the electrons."}, "notes": ["A Bader charge is not an oxidation state: in a salt it's usually smaller, and in an alloy it also counts how the atoms share the space.", "Our own script averages the atoms' charges, and gives any maximum of the density on a bond between two like atoms of a non-metal or metalloid to those atoms.", "The remaining notes are on the crystal's structure and ground state.", "In our tests on five chlorides and bromides, the gap in r²SCAN with a U was up to 1.5 eV too narrow. We have tested no fluoride, whose gap may be several eV too narrow.", "r²SCAN+U can choose the wrong magnetic order, or give one to a crystal that really has none.", "With a U, an order of the d orbitals can distort a crystal far more than it really does."], "caution": "The crystal's structure or ground state is in some doubt; see the notes after the results.", "values": {"mean_charges_e": {"Cu": 1.55, "Ti": 2.61, "F": -0.69}, "mean_basin_volumes_Å3": {"Cu": 8.6, "Ti": 6.5, "F": 15.2}}, "structure": {"cell": {"a": 5.545, "c": 7.572}, "sites": [["Cu", "2a", 0, 0, 0], ["Ti", "2b", 0, 0, 0.5], ["F", "4e", 0, 0, 0.2495], ["F", "8h", 0.263, 0.263, 0]], "relaxed_in": "r²SCAN+U (U = 3 eV on Cu and 1.4 eV on Ti)", "starting_structure": "a calculated one from the Alexandria database"}, "ground_state": {"method": "r²SCAN+U", "program": "our DFT code", "energy_above_hull_meV_per_atom": 13, "magnetic_order": "antiferromagnetic"}, "notes_on_the_results": {"notes": ["The basins leave out 9% of the cell, where the density is under 0.001 electrons per bohr³.", "The remaining notes are on the crystal's structure and ground state.", "The crystal's relaxation began in space group Fm-3m with 8 atoms in the primitive cell, and didn't keep that symmetry.", "The crystal lies 13 meV per atom above another structure of this formula, one built by analogy in space group P-1."]}, "run_times": {"this_property": ["Our DFT code, r²SCAN+U single point with Bader charges (16 atoms, 256 k-points, spin-polarised): 34 s on 16 vCPUs (AMD EPYC)."]}}